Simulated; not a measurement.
{"material": "amorphous Sn₄₇Zn₄₀In₁₃ oxide", "nominal_atomic_percent": {"In": 5.13, "O": 60.55, "Sn": 18.54, "Zn": 15.78}, "how_its_cells_were_made": "The learned potential PET-MAD-S 1.6 cooled 6 melts of about 100 atoms (starting temperature 3100 to 3800 K) at 69 to 650 K/ps, with its pressure corrected to DFT's, to 45% of their starting temperature, and then to 300 K in a few ps. VASP, in r²SCAN+rVV10 without spin, then relaxed each glass's atoms and volume at 0 K. Springs kept the hot anions from pairing. So fast a quench leaves more disorder than a real glass has, and the composition may really crystallise or unmix.", "cell": "Number 2 of 6. One cell's values scatter about the glass's.", "atoms_in_the_cell": {"In": 4, "O": 60, "Sn": 19, "Zn": 16}, "structure": {"method": "A learned potential's quench, last relaxed in r²SCAN+rVV10 by our DFT code.", "cubic_cell_side_angstrom": 10.834, "positions_angstrom": {"In": [[8.92, 9.56, 10.18], [9.96, 6.7, 7.76], [4.8, 5.2, 4.02], [2.09, 4.93, 6.29]], "O": [[6.96, 7.89, 2.01], [8.6, 7.88, 8.87], [7.84, 1.98, 2.55], [6.28, 6.15, 8.25], [2.01, 7.15, 0.93], [5.22, 10.48, 0.7], [2.05, 10.03, 2.23], [1.94, 10.39, 7.15], [9.26, 6.35, 1.24], [3.4, 2.15, 7.2], [5.04, 6.94, 10.54], [4.35, 8.44, 2.19], [2.73, 4.75, 8.27], [0.05, 1.8, 2.56], [3.31, 4.02, 4.88], [4.74, 8.7, 7.81], [0.07, 1.51, 7.75], [0.79, 3.19, 5.94], [5.23, 2.92, 3.29], [8.89, 7.34, 4.17], [7.01, 1.34, 5.46], [2.18, 1.13, 4.55], [8.17, 0.77, 9.46], [6.37, 2.12, 0.09], [2.76, 9.47, 10.18], [3.11, 6.14, 3.02], [9.01, 3.33, 5.05], [0.08, 5.78, 6.03], [5.58, 3.7, 8.5], [0.77, 7.46, 3.34], [5.47, 5.29, 1.95], [7.17, 8.91, 6.46], [10.5, 8.91, 0.94], [6.75, 9.34, 9.85], [6.13, 0.49, 7.78], [9.24, 10.74, 6.46], [10.38, 8.4, 6.35], [8.94, 0.08, 1.08], [7.42, 4.85, 0.01], [3.96, 0.99, 9.66], [10.23, 4.85, 8.79], [7.72, 4.87, 3.44], [7.22, 9.78, 4.06], [1.12, 0.75, 0.46], [8.26, 3.08, 7.72], [0.72, 4.85, 0.55], [3.51, 1.71, 1.72], [2.61, 6.92, 5.92], [6.09, 4.12, 5.48], [5.5, 6.96, 4.84], [0.85, 7.09, 8.99], [1.7, 2.76, 9.86], [9.84, 9.97, 3.58], [4.58, 9.57, 4.91], [4.16, 4.01, 10.69], [0.0, 9.85, 9.34], [9.85, 2.96, 0.13], [2.05, 3.67, 2.41], [10.66, 4.78, 3.42], [8.32, 5.8, 6.54]], "Sn": [[1.12, 8.37, 10.43], [3.55, 3.0, 8.97], [8.79, 9.08, 5.25], [6.65, 8.14, 8.19], [7.97, 1.17, 7.29], [8.28, 1.91, 0.53], [0.14, 10.67, 2.07], [5.74, 8.5, 3.62], [6.93, 4.52, 7.19], [3.23, 0.02, 0.75], [5.95, 0.46, 9.79], [1.28, 5.66, 2.35], [1.75, 1.45, 6.47], [3.22, 2.48, 3.6], [0.95, 2.82, 0.93], [9.27, 5.41, 4.76], [7.16, 2.94, 4.2], [7.39, 5.92, 1.78], [5.64, 5.16, 9.94]], "Zn": [[9.54, 4.98, 10.64], [9.82, 7.79, 2.48], [0.92, 7.49, 5.28], [3.97, 6.54, 1.28], [0.03, 9.97, 7.39], [2.51, 8.24, 2.81], [10.26, 3.39, 7.49], [4.14, 7.99, 6.08], [5.69, 8.57, 0.59], [5.83, 10.59, 5.89], [3.37, 9.95, 8.34], [1.31, 5.19, 9.49], [8.14, 0.12, 2.94], [5.06, 2.98, 1.31], [10.72, 2.9, 4.14], [0.65, 1.0, 9.45]]}}, "density": {"method": "The volume that VASP's r²SCAN+rVV10 gave after the learned potential's quench.", "known_error": "It was 4% from the measured density (root mean square) in 45 oxide glasses and dense films.", "g_per_cm3": 6.16}, "thermal_conductivity": {"method": "Calculated by the harmonic theory of Allen and Feldman, in r²SCAN+rVV10 without spin, by our plane-wave PAW DFT code. That relaxed the cell's atoms again at its volume, to 0.003 eV/Å, and found its force constants by perturbation theory, at 500 eV and Γ. They were interpolated to 4×4×4 wavevectors, with the long-ranged forces of the Born charges. A mode's diffusivity sums its couplings to the others by the heat flux, and we gave that sum's delta function a Gaussian's standard deviation of 1 meV, which is four spacings of the lower half of the modes. The modes have Bose–Einstein statistics, and the structure is frozen at every temperature. Anharmonicity, the long free paths of sound waves, any electrons' heat and a film's interfaces are left out.", "known_error": "It usually reads low, and it failed its check on films. For about 55 bulk oxide glasses at room temperature, it gave a median 0.8 of the measured value, and 0.65 to 1.1 for eight in ten. About a quarter of those were measured as diffusivities, which we multiplied by our own heat capacities. For 19 oxide and nitride films the median was 0.8 too, but that range was 0.5 to 1.6, and it predicted the changes between one laboratory's films no better than assuming none. In–Zn and In–Ga–Zn oxides read 0.45 to 0.75, and no oxide of Hf or Zr could be checked. Other temperatures are nearly unchecked, and the cold values can be much lower still, as Si₃N₄'s was at 100 K.", "at_300_k_w_per_m_k": 0.782, "along_x_y_and_z_at_300_k_w_per_m_k": [0.761, 0.796, 0.789], "by_temperature_w_per_m_k": {"100 K": 0.444, "150 K": 0.581, "200 K": 0.673, "250 K": 0.737, "300 K": 0.782, "400 K": 0.836, "500 K": 0.866, "600 K": 0.883}}, "dielectric_response": {"method": "Perturbation theory in r²SCAN+rVV10 by our DFT code, on a shifted 2×2×2 mesh, with the ions' part from the harmonic modes at Γ. One soft mode can dominate that part in a cell.", "known_error": "These weren't themselves checked against measurements. In 356 oxide cells both constants were a median 2% above those of a method in VASP, whose static constant erred by about 25% against measured oxides. That one was 1.6 to 1.8 times too high for five of nine films with much La or Zr, and only 0.4 to 0.6 of the four highest measured constants, those of Nb₂O₅, SrTa₂O₆, LaLuO₃ and a bismuth borate.", "electronic_dielectric_constant": 4.23, "static_dielectric_constant": 13.0, "mean_born_charges_e": {"In": 3.29, "O": -2.04, "Sn": 3.94, "Zn": 2.16}}, "notes_on_the_results": {"remarks": ["2 of the 6 melts showed Bragg peaks at first, and ended amorphous only when cooled again, faster."]}, "run_times": ["r²SCAN+rVV10 relaxation, perturbation theory with a field and Allen–Feldman sums in our DFT code (99 atoms): 691 s on 16 vCPUs (AMD EPYC)."]}